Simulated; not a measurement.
{"formula": "Ga2SbP", "space_group": "P-4m2", "property": "Raman spectrum", "method": {"name": "harmonic modes at Γ, from force constants by displacements in r²SCAN+rVV10, and Born charges and Raman tensors by perturbation theory in r²SCAN, with Placzek's formula for a powder's areas at 532 nm and 300 K, off resonance", "program": "The DFT code, with our own scripts for the modes, their symmetries and their areas", "known_error": "In our tests on 40 insulators, half of 110 measured Raman lines were met within 1.4%, and nine in ten within 7%."}, "notes": ["Strongest means of largest area. Widths aren't calculated, and a narrow line may stand taller.", "Only a few kinds of bond are examined in naming a mode's motion, so it may also stretch others.", "Stability away from Γ wasn't calculated.", "The values leave out spin–orbit coupling.", "The remaining notes are on the crystal's structure and ground state.", "With spin–orbit coupling a gap in r²SCAN+rVV10 is usually too narrow, so it needn't be nearer the real one than the gap without."], "caution": "Some of these results are doubtful; see the notes after them.", "structure": {"cell": {"a": 4.075, "c": 5.787}, "sites": [["Ga", "2g", 0, 0.5, 0.2761], ["Sb", "1a", 0, 0, 0], ["P", "1c", 0.5, 0.5, 0.5]], "relaxed_in": "r²SCAN+rVV10", "starting_structure": "a calculated one from the Open Quantum Materials Database"}, "values": {"lines_allowed_by_symmetry": 6, "strongest_line_cm-1": null, "strongest_line_percent_of_area": null, "strongest_line_efficiency_1e-9_per_cm_per_sr": null, "total_efficiency_1e-9_per_cm_per_sr": null, "lines": [{"frequency_cm-1": 76, "symmetry": "E", "area_percent_of_strongest": null, "kinetic_energy_and_motion": "Ga 65%, Sb 21%"}, {"frequency_cm-1": 215, "symmetry": "B2", "area_percent_of_strongest": null, "kinetic_energy_and_motion": "Sb 58%, Ga 33%"}, {"frequency_cm-1": 228, "symmetry": "A1", "area_percent_of_strongest": null, "kinetic_energy_and_motion": "Ga 100%"}, {"frequency_cm-1": 235, "symmetry": "E", "area_percent_of_strongest": null, "kinetic_energy_and_motion": "Ga 61%, Sb 38%"}, {"frequency_cm-1": 321, "symmetry": "E", "area_percent_of_strongest": null, "kinetic_energy_and_motion": "P 74%, Ga 25%; stretches Ga–P"}, {"frequency_cm-1": 332, "symmetry": "B2", "area_percent_of_strongest": null, "kinetic_energy_and_motion": "P 81%, Ga 19%; stretches Ga–P"}], "optical_modes_by_where_symmetry_allows_them": {"Raman": "A1", "Raman and infrared": "2B2 + 3E"}, "mean_electronic_permittivity": 12.41}, "ground_state": {"method": "r²SCAN+rVV10", "program": "dft", "energy_above_hull_meV_per_atom": 77, "magnetic_order": "none"}, "notes_on_the_results": {"notes": ["In r²SCAN+rVV10 the least direct gap is only 0.50 eV, under our limit of 0.7 eV, below which a response of third order depends strongly on the gap, and may not be converged. So the lines' areas are unsettled, and nothing that rests on them counts as a value.", "By the unsettled areas, the line of largest area, at 228 cm⁻¹ and of symmetry A1, has an efficiency of 10973 × 10⁻⁹ per cm and steradian, and 40% of the area of all the transverse lines. Together, they have 27408 × 10⁻⁹ per cm and steradian.", "In the vibration at 228 cm⁻¹, with the largest move of an atom taken as 0.1 Å, the first-order changes of length include +0.05 Å for Ga–P (2.41 Å long) and −0.06 Å for Ga–Sb (2.59 Å long).", "With a least direct gap of only 0.50 eV in r²SCAN+rVV10, the Raman strengths are rough, and in our test a gap of 1.2 eV gave ZnO the wrong strongest line. They grow fast as a gap narrows, so any error in the gap shows in them, and a laser of 2.33 eV that is near the real gap, or above it, gives other strengths, by resonance.", "Polar modes are given at their transverse frequencies, with only the Raman area that is scattered within about 15 cm⁻¹ of those. Their longitudinal and oblique waves scatter at other frequencies, up to 345 cm⁻¹, and are left out of the lines, the total and the shares.", "The remaining notes are on the crystal's structure and ground state.", "In r²SCAN+rVV10, a gap as narrow as this crystal's is often half the real one, or less."]}, "run_times": {"this_property": ["r²SCAN+rVV10 finite-difference Γ-point phonons with their ground state (4 atoms, 392 k-points): 23 s on 16 vCPUs (AMD EPYC).", "r²SCAN DFPT permittivity and Born charges with their ground state (4 atoms, 392 k-points, further k-points of its own for the field's response): 72 s on 4 vCPUs (AMD EPYC).", "r²SCAN DFPT Raman tensors and χ⁽²⁾ with their ground state (4 atoms, 144 k-points, 3,600-point k-mesh for the density and further k-points of its own for the field's response): 2.1 min on 16 vCPUs (AMD EPYC).", "Together these used 44 vCPU-minutes."]}}